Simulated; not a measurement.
{"material": "amorphous SiO₂/largely crystalline HfO₂ with an oxide layer of 75% Na and 25% In", "family": "dipole layers between amorphous silica and largely crystalline hafnia", "design": {"dopant": "In", "codopant": "Na", "share": 75}, "added_cations_1e14_per_cm2": {"In": 1.81, "Na": 5.44}, "method": "Learned potentials made this structure. NEP89 quenched the two films, and PET-MAD relaxed them, and then, with every mass set to 25 u, melted the middle of the stack at 5000 K, held it at 3200 K for 4.5 ps, cooled it to 1400 K in 9 ps and then to 100 K, and relaxed it. r²SCAN at 500 eV (PAW, Γ point, dipole correction) then relaxed it for up to 12 steps, towards 0.12 eV/Å. Atoms tagged 0 stayed where the potentials put them, and those tagged 2 moved as one body. The undoped stacks' and crystalline oxides' values were calculated beforehand in the DFT code, with the same PAW files. A threshold shift is the vacuum step of a blank, which is the same stack with a layer of HfO₂, less this stack's.", "check_against_measurements": "This method missed its check: for six elements, differences between mean shifts were 0.32 V off, where 0.25 was allowed and predicting no change gives 0.44. That supports a large change's direction, and not its size. The other quantities are unchecked. No measured shift was compared for In. No measured shift was compared for Na.", "limits": "There is no silicon channel, gate metal or fixed charge, and the layer was put at the interface by hand. The potentials have no explicit long-range electrostatics. PET-MAD's energies favour large dipoles more than r²SCAN's do, so it probably exaggerates differences between layers. The slab's free faces can set its gap. The melt's height is fixed by an assumed volume for each oxide, which the added thickness mostly repeats.", "note": "This is one small glass. Its step scatters from glass to glass by 0.6 to 1.2 V, depending on the layer, so only the mean of many is a prediction. A state's shares are as the DFT code divides it among the atoms, and another division would give other shares.", "zero_of_the_shifts": "The blank only adds HfO₂ to HfO₂, which should shift nothing, yet its vacuum step lies 0.26 ± 0.05 V from that of the stack with no layer, for an unknown cause. So the zero of these shifts is unsure by about that much, and those from the blank were mostly more negative than the measured ones.", "threshold_shift_of_all_cells_V": {"mean": -1.382, "standard_error": 0.087, "cells": 126, "mean_from_the_stack_with_no_layer": -1.115}, "r2SCAN": {"vacuum_step_hafnia_less_silica_eV": 0.468, "slab_gap_eV": 3.687, "highest_filled_state_shares": {"O": 0.94, "Si": 0.0, "Hf": 0.03, "Na": 0.01, "In": 0.02}, "lowest_empty_state_shares": {"O": 0.62, "Si": 0.19, "Hf": 0.02, "Na": 0.06, "In": 0.11}, "threshold_shift_V": -1.202, "largest_force_left_eV_per_angstrom": 0.083, "dopants": {"In": {"effective_coordination_number": 3.62, "oxygen_bond_angstrom": 2.046, "share_of_its_oxygens_on_Si": 0.25, "share_of_its_oxygens_on_Hf": 0.75}, "Na": {"effective_coordination_number": 3.61, "oxygen_bond_angstrom": 2.351, "share_of_its_oxygens_on_Si": 0.59, "share_of_its_oxygens_on_Hf": 0.53}}, "Si_O_Si_bridges": 44, "oxygens_on_one_Si": 8, "O_O_bonds": 0}, "structure_from_the_learned_potentials": {"cell_angstrom": [10.5, 10.5, 29.0], "elements": "O O Si O O O O O O O Si O O O Si Si O O Si Si O O Si Si O O Si O Si Si O Si Si Si Si Si O Si Si O Si O Si O O O O O Si O O O O O O Si O O O O O O O Si O O Si O O O O O O Hf Hf Hf O O O Hf O O O O O Hf O O O Hf Hf Hf O O O Hf O O O O O Hf O O O O O O O Hf O O O O Hf O Hf O O Hf Hf O O O Hf O O O O O Hf O Hf Hf Hf Hf O Hf O O O Hf O Hf Na O In Na Na O O Na In O Na Na O O", "tags": "10100010110100101111011010000011100011111111101011110000100000100001011122112221211122111112122221211212212122121111121221112222222111121112222111111111111111", "positions_angstrom": [[8.508, 8.922, 10.3], [10.096, 2.97, 6.394], [1.145, 10.122, 11.652], [10.276, 7.886, 8.517], [8.275, 9.634, 7.874], [0.673, 5.413, 7.636], [8.242, 4.722, 10.741], [6.567, 9.819, 5.729], [1.039, 6.222, 10.084], [1.27, 1.172, 12.167], [7.968, 6.648, 6.743], [4.845, 3.443, 13.598], [10.433, 0.871, 7.939], [6.603, 4.826, 8.735], [6.33, 7.31, 12.435], [10.237, 1.318, 6.384], [5.644, 4.069, 11.089], [8.957, 0.034, 16.102], [7.55, 1.724, 12.003], [2.131, 5.362, 10.949], [8.426, 7.992, 5.887], [3.586, 2.454, 11.418], [5.01, 2.949, 12.12], [3.906, 7.888, 8.293], [3.087, 6.549, 11.581], [9.047, 0.356, 5.76], [1.273, 0.52, 8.77], [5.052, 3.951, 6.913], [8.095, 9.594, 6.261], [8.754, 8.41, 8.826], [7.958, 2.726, 13.115], [3.607, 8.114, 11.399], [3.1, 2.813, 9.933], [2.573, 0.771, 6.23], [4.541, 2.48, 7.364], [5.128, 10.182, 6.394], [2.477, 9.185, 11.964], [0.874, 2.816, 12.43], [8.694, 9.268, 11.88], [7.732, 8.202, 12.628], [6.694, 5.068, 10.379], [4.99, 8.295, 12.228], [9.735, 9.106, 16.097], [2.835, 4.406, 9.818], [1.698, 4.293, 12.12], [2.347, 10.496, 7.665], [5.92, 1.583, 11.835], [4.578, 6.407, 8.144], [9.056, 3.395, 10.297], [10.241, 3.032, 11.298], [6.429, 6.552, 10.966], [8.016, 2.127, 10.42], [7.896, 7.128, 8.312], [5.435, 1.147, 7.076], [3.135, 2.264, 6.568], [9.962, 4.317, 7.356], [8.112, 0.219, 12.215], [4.354, 2.448, 8.971], [2.32, 7.533, 8.054], [6.473, 6.124, 6.386], [8.878, 5.3, 6.633], [1.109, 0.936, 5.549], [3.971, 8.447, 9.822], [0.96, 6.769, 8.53], [9.624, 3.639, 8.803], [4.681, 8.892, 7.279], [5.628, 5.337, 7.537], [1.86, 1.923, 9.399], [3.78, 10.468, 5.47], [10.301, 9.347, 12.187], [3.477, 7.447, 15.972], [1.01, 10.058, 10.011], [5.785, 5.67, 21.519], [7.04, 2.168, 23.101], [8.654, 3.921, 18.03], [6.069, 2.196, 19.37], [8.508, 5.672, 21.706], [5.786, 2.168, 21.518], [5.748, 0.419, 23.475], [3.621, 7.539, 18.0], [5.746, 7.425, 23.475], [1.947, 0.356, 19.642], [4.769, 2.246, 17.756], [10.018, 5.666, 17.876], [0.493, 3.92, 23.467], [9.624, 7.42, 21.994], [4.66, 7.424, 19.858], [9.914, 7.457, 19.846], [7.151, 3.939, 19.562], [3.465, 0.442, 18.088], [8.635, 0.514, 18.133], [7.042, 9.167, 23.101], [10.054, 2.193, 17.874], [3.26, 2.171, 21.715], [5.788, 9.165, 21.517], [9.622, 3.92, 21.993], [0.494, 0.42, 23.468], [7.408, 5.674, 17.744], [8.51, 9.169, 21.707], [4.508, 5.633, 17.9], [7.639, 9.171, 18.041], [4.372, 7.423, 22.005], [7.191, 0.494, 19.657], [8.189, 7.418, 23.524], [2.934, 3.92, 23.527], [7.165, 7.333, 19.634], [5.746, 3.922, 23.476], [4.62, 3.879, 19.854], [8.187, 3.92, 23.519], [1.785, 9.169, 23.1], [9.872, 3.902, 19.843], [0.492, 7.42, 23.468], [7.499, 2.172, 17.783], [2.253, 2.081, 17.902], [6.003, 5.642, 19.373], [4.672, 0.466, 19.815], [0.84, 2.125, 19.383], [0.536, 5.664, 21.511], [9.118, 3.89, 16.007], [1.786, 5.668, 23.099], [7.041, 5.67, 23.1], [2.303, 9.211, 17.824], [4.877, 9.149, 17.897], [3.484, 0.318, 16.022], [9.623, 0.421, 21.995], [3.258, 9.173, 21.715], [2.934, 0.421, 23.53], [3.258, 5.672, 21.713], [0.533, 2.168, 21.513], [8.189, 0.419, 23.522], [4.374, 0.421, 22.006], [0.552, 2.854, 13.984], [8.616, 7.315, 18.128], [0.887, 9.132, 19.366], [6.157, 9.177, 19.448], [4.374, 3.923, 22.004], [1.905, 4.08, 19.339], [3.437, 3.799, 18.045], [1.945, 7.198, 19.192], [0.535, 9.165, 21.513], [8.506, 2.169, 21.706], [1.787, 2.17, 23.099], [2.932, 7.42, 23.528], [0.663, 5.66, 19.474], [7.422, 4.568, 14.211], [9.931, 0.358, 19.774], [0.612, 3.824, 15.824], [6.524, 7.845, 15.546], [4.437, 2.099, 15.265], [2.494, 4.311, 16.296], [0.492, 9.072, 15.102], [9.02, 1.814, 14.793], [2.436, 9.169, 15.586], [10.185, 9.049, 17.737], [6.23, 0.94, 9.522], [4.035, 5.553, 14.511], [8.781, 7.791, 16.076], [6.15, 6.442, 13.74]]}, "structure_after_r2SCAN": {"cell_angstrom": [10.5, 10.5, 29.0], "elements": "O O Si O O O O O O O Si O O O Si Si O O Si Si O O Si Si O O Si O Si Si O Si Si Si Si Si O Si Si O Si O Si O O O O O Si O O O O O O Si O O O O O O O Si O O Si O O O O O O Hf Hf Hf O O O Hf O O O O O Hf O O O Hf Hf Hf O O O Hf O O O O O Hf O O O O O O O Hf O O O O Hf O Hf O O Hf Hf O O O Hf O O O O O Hf O Hf Hf Hf Hf O Hf O O O Hf O Hf Na O In Na Na O O Na In O Na Na O O", "tags": "10100010110100101111011010000011100011111111101011110000100000100001011122112221211122111112122221211212212122121111121221112222222111121112222111111111111111", "positions_angstrom": [[8.482, 8.927, 10.285], [10.096, 2.97, 6.394], [1.164, 10.066, 11.62], [10.276, 7.886, 8.517], [8.275, 9.634, 7.874], [0.673, 5.413, 7.636], [8.239, 4.678, 10.744], [6.567, 9.819, 5.729], [1.035, 6.221, 10.075], [1.302, 1.115, 12.095], [7.968, 6.648, 6.743], [4.882, 3.253, 13.601], [10.433, 0.871, 7.939], [6.603, 4.826, 8.735], [6.353, 7.252, 12.413], [10.237, 1.318, 6.384], [5.642, 4.038, 11.091], [9.06, -0.444, 15.642], [7.552, 1.688, 11.957], [2.148, 5.349, 10.895], [8.426, 7.992, 5.887], [3.579, 2.443, 11.39], [5.02, 2.881, 12.095], [3.906, 7.888, 8.293], [3.13, 6.516, 11.501], [9.047, 0.356, 5.76], [1.273, 0.52, 8.77], [5.052, 3.951, 6.913], [8.095, 9.594, 6.261], [8.754, 8.41, 8.826], [7.955, 2.692, 13.064], [3.64, 8.078, 11.38], [3.093, 2.817, 9.912], [2.573, 0.771, 6.23], [4.541, 2.48, 7.364], [5.128, 10.182, 6.394], [2.491, 9.125, 11.954], [0.926, 2.766, 12.353], [8.696, 9.242, 11.865], [7.732, 8.179, 12.602], [6.694, 5.035, 10.382], [5.01, 8.245, 12.226], [9.889, 8.654, 15.674], [2.846, 4.408, 9.749], [1.706, 4.26, 12.023], [2.347, 10.496, 7.665], [5.924, 1.52, 11.758], [4.578, 6.407, 8.144], [9.057, 3.357, 10.29], [10.257, 2.958, 11.251], [6.44, 6.535, 10.921], [8.018, 2.087, 10.372], [7.896, 7.128, 8.312], [5.435, 1.147, 7.076], [3.135, 2.264, 6.568], [9.962, 4.317, 7.356], [8.13, 0.197, 12.203], [4.354, 2.448, 8.971], [2.32, 7.533, 8.054], [6.473, 6.124, 6.386], [8.878, 5.3, 6.633], [1.109, 0.936, 5.549], [3.998, 8.459, 9.812], [0.96, 6.769, 8.53], [9.624, 3.639, 8.803], [4.681, 8.892, 7.279], [5.628, 5.337, 7.537], [1.852, 1.929, 9.381], [3.78, 10.468, 5.47], [10.304, 9.311, 12.127], [3.593, 7.07, 15.552], [1.049, 10.013, 9.978], [5.945, 5.203, 21.09], [7.2, 1.701, 22.671], [8.757, 3.406, 17.679], [6.203, 1.714, 18.95], [8.668, 5.205, 21.276], [5.946, 1.702, 21.089], [5.908, -0.048, 23.046], [3.761, 7.072, 17.556], [5.906, 6.958, 23.045], [2.1, -0.076, 19.208], [4.907, 1.806, 17.344], [10.272, 5.212, 17.399], [0.653, 3.454, 23.038], [9.784, 6.954, 21.564], [4.822, 6.974, 19.421], [10.08, 6.974, 19.399], [7.28, 3.452, 19.166], [3.608, 0.022, 17.656], [8.781, 0.021, 17.719], [7.202, 8.7, 22.671], [10.148, 1.705, 17.49], [3.42, 1.704, 21.285], [5.948, 8.698, 21.088], [9.782, 3.453, 21.563], [0.654, -0.047, 23.038], [7.602, 5.214, 17.393], [8.67, 8.702, 21.277], [4.71, 5.191, 17.47], [7.745, 8.679, 17.566], [4.532, 6.956, 21.576], [7.348, 0.008, 19.22], [8.349, 6.952, 23.094], [3.094, 3.454, 23.098], [7.337, 6.892, 19.234], [5.906, 3.456, 23.046], [4.768, 3.431, 19.429], [8.347, 3.454, 23.09], [1.945, 8.702, 22.671], [10.025, 3.474, 19.409], [0.652, 6.953, 23.038], [7.613, 1.681, 17.347], [2.389, 1.668, 17.462], [6.165, 5.197, 18.96], [4.822, -0.003, 19.372], [0.986, 1.673, 18.959], [0.696, 5.198, 21.082], [9.134, 3.569, 15.696], [1.946, 5.201, 22.67], [7.201, 5.204, 22.671], [2.445, 8.786, 17.391], [5.036, 8.67, 17.44], [3.729, -0.093, 15.596], [9.783, -0.046, 21.565], [3.418, 8.706, 21.285], [3.094, -0.046, 23.1], [3.418, 5.205, 21.284], [0.693, 1.701, 21.083], [8.349, -0.048, 23.093], [4.534, -0.046, 21.576], [0.662, 2.802, 13.901], [8.78, 6.857, 17.725], [1.046, 8.696, 18.941], [6.289, 8.699, 19.018], [4.534, 3.456, 21.574], [2.071, 3.586, 19.035], [3.566, 3.374, 17.684], [2.11, 6.758, 18.775], [0.695, 8.699, 21.083], [8.666, 1.703, 21.277], [1.947, 1.703, 22.67], [3.092, 6.954, 23.098], [0.871, 5.2, 19.057], [7.642, 4.582, 14.262], [10.083, -0.133, 19.355], [0.611, 3.937, 15.643], [6.632, 7.943, 15.445], [5.093, 1.541, 15.01], [2.485, 4.281, 16.217], [0.67, 8.617, 14.712], [9.225, 1.572, 14.593], [2.617, 8.804, 15.151], [10.309, 8.652, 17.322], [6.208, 0.899, 9.515], [4.25, 5.227, 14.514], [8.977, 7.307, 15.661], [6.225, 6.338, 13.679]]}, "run_times": ["melt and quench of 2 cells with the learned potential PET-MAD, 64 runs (158 atoms): 2,750 to 7,012 s each on 4 vCPUs (AMD EPYC, Intel Xeon).", "r²SCAN relaxation, 126 runs (158 atoms): 117 to 786 s each on 16 vCPUs (AMD EPYC, Intel Xeon).", "HSE06 single point, 4 runs (158 atoms): 365 to 646 s each on 16 vCPUs (AMD EPYC)."]}